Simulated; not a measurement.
{"formula": "Ba2CoNpO6", "space_group": "Fm-3m", "property": "electric field gradients and quadrupole couplings", "method": {"name": "r²SCAN+U (U = 2.3 eV on Co and 1 eV on Np)", "program": "dft", "known_error": "In our tests on 74 crystals, none a known magnet or with a U, 83 quadrupole couplings lay typically 10% from the measured ones, but small ones can be far off, and in four salts with nearly degenerate d orbitals Fe's Mössbauer splittings were mostly 1.6 to 3 times too large."}, "notes": ["The gradients are for atoms at rest. Vzz is the tensor's principal value of largest size. A coupling is the size of eQVzz/h, for the isotope's tabulated quadrupole moment Q (Stone, IAEA, INDC(NDS)-0833, 2021).", "Spin–orbit coupling is left out, which can move the gradients at and beside Np. In our tests it moved some heavy elements' by next to nothing, and Bi's in Bi₂Se₃ by over half.", "The gradients are those of the magnetic state, whose order, uneven filling of the orbitals or slight distortion can give a site a gradient or an asymmetry that the structure's symmetry forbids. Where it makes a site's atoms differ, the largest is given. An NQR line leaves out the hyperfine field of that order, which would split it.", "The remaining notes are on the crystal's structure and ground state.", "The ground state's moments on neptunium are the spins alone, without the orbital moments that spin–orbit coupling brings. The real moments on neptunium, and their order, may be quite different, or they may vanish.", "In our tests on oxides, the gap in r²SCAN with a U missed measured ones by 0.5 eV on average, and was about as often too wide as too narrow.", "With spin–orbit coupling a gap in r²SCAN+U is usually too narrow, so it needn't be nearer the real one than the gap without.", "r²SCAN+U can choose the wrong magnetic order, or give one to a crystal that really has none."], "caution": "The crystal's structure or ground state is in some doubt; see the notes after the results.", "structure": {"cell": {"a": 8.348}, "sites": [["Ba", "8c", 0.25, 0.25, 0.25], ["Co", "4a", 0, 0, 0], ["Np", "4b", 0.5, 0.5, 0.5], ["O", "24e", 0.2521, 0, 0]], "relaxed_in": "r²SCAN+U (U = 2.3 eV on Co and 1 eV on Np)", "starting_structure": "a calculated one from the Alexandria database"}, "values": {"sites": {"Ba": {"Vzz_1e21_V_per_m2": 0.37, "asymmetry": 0.0, "isotope": "137Ba", "quadrupole_coupling_size_MHz": 2.09, "highest_NQR_line_MHz": 1.04}, "Co": {"Vzz_1e21_V_per_m2": 9.87, "asymmetry": 0.0, "isotope": "59Co", "quadrupole_coupling_size_MHz": 100, "highest_NQR_line_MHz": 21.5}, "Np": {"Vzz_1e21_V_per_m2": null}, "O": {"Vzz_1e21_V_per_m2": 3.8, "asymmetry": 0.08, "Vzz_axis": "along ⟨100⟩ (along its bonds to Co and Np)", "isotope": "17O", "quadrupole_coupling_size_MHz": 2.35, "highest_NQR_line_MHz": 0.705}}}, "ground_state": {"method": "r²SCAN+U", "program": "dft", "energy_above_hull_meV_per_atom": 0, "magnetic_order": "ferromagnetic"}, "notes_on_the_results": {"notes": ["In 10²¹ V/m², Vzz comes out as −1.82 (asymmetry 0.00) at Np. That isn't given as a value, since the f shell may be partly filled, and this calculation can't be relied on for which of its orbitals are filled.", "Among the atoms of O, Vzz lies along 3 different directions.", "By Löwdin's projections, O's p orbital along the axis of Vzz holds 1.55 electrons, and the two across it 1.66 each on average. These counts move charge from anions to cations, so they compare only between sites with like neighbours, and to about 0.03 electron. In our tests an imbalance of under 0.2 electron followed the gradient poorly.", "The remaining notes are on the crystal's structure and ground state.", "The electrons with a U may settle in several states, and this is the lowest that a search found in this cell."]}, "run_times": {"this_property": ["r²SCAN+U single point with electric field gradients (10 atoms, 320 k-points, spin-polarised): 42 s on 4 vCPUs (Intel Xeon).", "r²SCAN+U single point (10 atoms, 320 k-points, spin-polarised): 44 s on 4 vCPUs (Intel Xeon).", "Together these used 5.7 vCPU-minutes."]}}